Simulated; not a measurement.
{"step": "NiCp(NO)* → Ni(Cp)* + NO*", "covered_by": "Si*, 18 in the cell, or 15.6 a nm²", "abbreviations": {"Cp": "cyclopentadienyl, C5H5"}, "face": "NiSi₂(111)", "about": "Part of a network of reactions for the thermal atomic layer deposition of NiSi2 on itself. The slab was cut from the crystal at rev-vdW-DF2's lattice (a = 5.437 Å), and is 10.9 Å thick, with its lowest 50% of atoms held and Si outermost. In rev-vdW-DF2 it had the lowest surface energy of 18 endings of 9 low-index faces that aren't polar, each in its smallest cell, at chemical potentials midway between those of the film's equilibria with its two neighbouring solids. In rev-vdW-DF2's tests of this slab with Cl, CO and an adatom, a finer k-mesh than the energies' moved an energy of adsorption by up to 0.02 eV (2.5%), a wider cell (where the site was the same) by 0.009 eV (1.1%), and more held layers by 0.01 eV (1.2%), where the percentages are of those energies' mean size.", "method": "Plane-wave PAW DFT in our DFT code. rev-vdW-DF2 made the structures and vibrations, from starts that learned potentials proposed, and r²SCAN+rVV10, optB88-vdW and RPBE are single points on those structures. optB88-vdW is close kin to rev-vdW-DF2, so their agreement shows little. RPBE has no dispersion, so it binds large fragments too weakly, to the slab and to each other. A star marks what is adsorbed. Energies are electronic, with no zero-point energy unless they say so. PET-MAD ran with D3 dispersion. The slab is Ni36Si72, with its lowest 54 atoms held, in a cell of 1.15 nm² by 32.5 Å, with a dipole correction. Its k-mesh is 2×2 shifted for structures and 3×3 shifted for energies, which are extrapolated from a Gaussian smearing of 0.2 eV. Each energy had a search for lower electronic states. rev-vdW-DF2's also tested for a magnet, and the other methods have spin only where it found one. In a bond or a structure the slab's atoms are marked (s) and the layer's (l), and z is from the slab's highest atom under the layer alone. Atoms count as bonded within 1.22 times the sum of their covalent radii plus 0.1 Å, and hollows of different stacking aren't told apart. Wavenumbers are with the slab held still, so by the reduced mass the stretch of a bond to one of its atoms is too low, by up to about half where that atom is much the lighter. The layer is held still too, so the stretch of a heavy atom's bond to one of its light atoms can be several times too low. The layer serves as the surface. Its atoms stay near their places in the lowest arrangement found in which all touch the slab, and none of the slab's moves by over about 1.8 Å. Each energy is taken against that layer alone. Whatever the equation names is added to the whole layer. Whether such a layer would form, or last at a process's temperature, isn't tested here. Each reactant and product is at its lowest found, in a cell of its own with the whole layer.", "the_layer_alone_in_rev-vdW-DF2": {"copies_by_their_bonds": {"Si to 1 Ni and 3 Si": 9, "Si to 1 Si": 9}, "contacts_of_bonding_length_between_copies": {"Si–Si": 27}}, "search": "The learned potential PET-MAD began 18 scans and 40 guesses with the bonds half made, and refined the lowest. DFT tried 3 of its lowest paths, and a lower one may exist. Moves between sites are taken to be faster than the step.", "known_errors": ["Against 15 barriers of small molecules on Ru, Rh, Ir and NiAl, derived from measurements (three are those of functionals that match molecular beams, one of them RPBE), the mean absolute error was 0.41 eV (46% of the mean size) in rev-vdW-DF2, 0.50 (55%) in r²SCAN+rVV10, 0.35 (39%) in optB88-vdW and 0.16 (18%) in RPBE. On average rev-vdW-DF2 put the 7 from the gas 0.56 eV (77%) too low, the 5 splittings on the surface 0.29 eV (31%) too low and the 3 recombinations 0.28 eV (22%) too high. In rev-vdW-DF2, 29 differences between them of over 0.2 eV (0.87 on average) were 58% off, and 86% had the right sign. So rev-vdW-DF2 missed our pass mark (0.2 eV and 25%, with differences under 50% off and 85% right in sign). RPBE met it. Trends between faces are barely tested. No measured case had a halogen, a precursor or a large ligand, or was on Mo or a silicide.", "In all 26 whole reactions that were checked against tabulated enthalpies (of metal halides, carbonyls and RuO₄), all four methods put the way from the gaseous precursor to the film too far uphill, by a mean 1.6 to 1.9 eV a molecule (47% to 57% of the mean size). Their spread doesn't show this error, and how it's shared among the steps is unknown.", "That check is of clean faces. Among spectators only two values were checked, water's binding among O on Ru and CO's barrier to burning among O on Rh (with 0.44 of a layer, against the measured 0.5), and the mean absolute error was 0.18 eV (20% of the mean size) in rev-vdW-DF2, 0.33 (37%) in r²SCAN+rVV10, 0.18 (21%) in optB88-vdW and 0.27 (30%) in RPBE. These are too few for a pass.", "A lower arrangement may exist. A fragment that is no step's reactant has seldom had such a start.", "Of 161 random states and tops on covered faces, a search twice as long from another seed found one lower by over 0.1 eV for 29 (18%), by 1.12 eV at most, and only a higher one for 25. It found one for 1 of the 2 that had none.", "In 14 random cases with no spin in the narrower cells, VASP's r²SCAN+rVV10 gave the saddles' heights over their two ends within 0.008 eV of this program's on average (1.0% of their mean size), and 0.04 eV at worst."], "outcome": "The top is a saddle that was converged on DFT's forces, with a negative curvature along its mode. DFT relaxations from its two sides gave the structures before and after it. Those could stop at 0.05 eV/Å, so either may be a shelf and no true minimum.", "top_above_the_reactants_eV": {"covered": {"rev-vdW-DF2": 0.68, "r²SCAN+rVV10": 0.6, "optB88-vdW": 0.67, "RPBE": 0.94, "range": "0.34 eV, 47% of their mean size (0.08 eV without RPBE)"}, "clean": {"rev-vdW-DF2": 0.45, "r²SCAN+rVV10": 0.51, "optB88-vdW": 0.55, "RPBE": 0.41}}, "top_above_the_free_molecule_eV": {"covered": {"rev-vdW-DF2": -0.72, "r²SCAN+rVV10": -0.98, "optB88-vdW": -1.09, "RPBE": 0.89, "range": "1.98 eV, 215% of their mean size (0.37 eV without RPBE)", "signs": "differ, but only by RPBE's"}, "clean": {"rev-vdW-DF2": -1.09, "r²SCAN+rVV10": -1.33, "optB88-vdW": -1.16, "RPBE": 0.22}}, "top_above_the_products_eV": {"covered": {"rev-vdW-DF2": 0.84, "r²SCAN+rVV10": 0.73, "optB88-vdW": 0.66, "RPBE": 0.87, "range": "0.21 eV, 27% of their mean size (0.18 eV without RPBE)"}, "clean": {"rev-vdW-DF2": 0.89, "r²SCAN+rVV10": 0.76, "optB88-vdW": 1.0, "RPBE": 0.73}}, "reaction_energy_eV": {"covered": {"rev-vdW-DF2": -0.16, "r²SCAN+rVV10": -0.13, "optB88-vdW": 0.01, "RPBE": 0.07, "range": "0.23 eV, of values near zero (0.17 eV without RPBE)", "signs": "differ, but only by RPBE's"}, "clean": {"rev-vdW-DF2": -0.44, "r²SCAN+rVV10": -0.25, "optB88-vdW": -0.45, "RPBE": -0.32}}, "rise_of_the_top_from_the_clean_face_eV": {"rev-vdW-DF2": 0.37, "r²SCAN+rVV10": 0.35, "optB88-vdW": 0.07, "RPBE": 0.67, "range": "0.60 eV, 164% of their mean size (0.30 eV without RPBE)", "signs": "agree"}, "rates": {"about": "By transition-state theory, at kT/h over the highest in free energy of the top and the two sides, with no tunnelling, diffusion or count of equivalent paths. Where two fragments meet, a constant is per site, and is to be multiplied by both coverages. The adsorbate's atoms vibrate harmonically on a rigid slab, with imaginary modes and those under 50 cm⁻¹ raised to that, which understates the entropy of what is loosely bound. They leave out the layer's own vibrations and the entropy of its arrangements.", "°C": [200, 300, 400], "forward": {"rev-vdW-DF2_zero_point_change_to_the_top_eV": -0.03, "rev-vdW-DF2_prefactor_over_the_top_at_300_°C_per_s": "3.7e+12", "log10_rate_constant_per_s": {"rev-vdW-DF2": [5.6, 6.8, 7.7], "r²SCAN+rVV10": [6.5, 7.6, 8.3], "optB88-vdW": [5.6, 6.9, 7.8], "RPBE": [2.8, 4.6, 5.8], "range": [3.7, 3.0, 2.5], "range_without_RPBE": [0.9, 0.8, 0.6]}}, "backward": {"rev-vdW-DF2_zero_point_change_to_the_top_eV": -0.01, "rev-vdW-DF2_prefactor_over_the_top_at_300_°C_per_s": "2.2e+13", "log10_rate_constant_per_s": {"rev-vdW-DF2": [4.5, 6.1, 7.2], "r²SCAN+rVV10": [5.7, 7.1, 8.0], "optB88-vdW": [6.4, 7.7, 8.5], "RPBE": [4.2, 5.8, 7.0], "range": [2.2, 1.9, 1.5], "range_without_RPBE": [1.9, 1.6, 1.3]}}, "from_the_gas": {"about": "Of an ideal gas that is trapped at every collision, and then either leaves or takes this step, on 15 sites a nm².", "collisions_per_site_and_s_at_10_Pa": [6500.0, 5900.0, 5500.0], "log10_chance_per_collision": {"rev-vdW-DF2": [0.0, 0.0, -0.1], "r²SCAN+rVV10": [0.0, 0.0, 0.0], "optB88-vdW": [0.0, 0.0, 0.0], "RPBE": [-14.2, -12.5, -11.3], "range": [14.2, 12.5, 11.3], "range_without_RPBE": [0.0, 0.0, 0.1]}}}, "in_rev-vdW-DF2": {"apart": {"NiCp(NO)*": "Ni to 1 Si; N to 1 Si; O to 1 Si", "Ni(Cp)*": "Ni to 4 Si; C to 1 Si", "NO*": "N to 2 Si; O to 1 Si"}, "along_the_path": {"before": {"eV_against_the_top_on_the_structures_mesh": -0.28, "parting_Ni1–N12_Å": 1.98, "bonded": "Ni to 2 Si; N to 2 Si; O to 1 Si"}, "top": {"eV_against_the_top_on_the_structures_mesh": 0.0, "parting_Ni1–N12_Å": 2.6, "bonded": "Ni to 3 Si; N to 2 Si; O to 1 Si"}, "after": {"eV_against_the_top_on_the_structures_mesh": -0.05, "parting_Ni1–N12_Å": 3.03, "bonded": "Ni to 3 Si; N to 2 Si; O to 1 Si"}}, "at_the_top": {"bonds_to_the_slab_Å": {"Ni1–Si(l)": [2.23, 2.29, 2.58], "N12–Si(l)": [1.75, 1.76], "O13–Si(l)": [1.7]}, "own_bonds_Å": {"Ni1–C2": 2.16, "Ni1–C4": 2.16, "C2–C4": 1.44, "Ni1–C6": 2.23, "C4–C6": 1.43, "Ni1–C8": 2.2, "C6–C8": 1.42, "Ni1–C10": 2.18, "C2–C10": 1.41, "C8–C10": 1.44, "N12–O13": 1.57}, "bader_charge_e": -2.32, "bader_charges_e": {"Ni1": 0.1, "C2": -0.1, "C4": -0.12, "C6": -0.07, "C8": -0.1, "C10": -0.11, "N12": -1.32, "O13": -0.89}, "work_function_eV": {"the_layer_alone": 4.77, "with_it": 4.53}, "wavenumbers_cm-1": "35i 54 69 88 118 154 164 213 240 246 296 360 411 553 562 645 766 777 804 808 816 823 871 885 975 999 1028 1031 1106 1238 1303 1318 1391 1419 3116 3125 3135 3145 3160", "structure_Å": "Ni1 0.00 0.00 3.62; C2 -0.85 1.29 5.14; H3 -1.38 2.22 4.92; C4 -1.45 -0.02 5.21; H5 -2.51 -0.24 5.10; C6 -0.44 -0.96 5.58; H7 -0.57 -2.03 5.71; C8 0.79 -0.25 5.66; H9 1.75 -0.69 5.90; C10 0.53 1.14 5.40; H11 1.27 1.94 5.43; N12 0.83 -2.42 3.20; O13 1.80 -2.93 4.32; Si(l) -1.64 -0.37 2.16; Si(l) 0.39 1.12 1.66; Si(l) 2.37 0.16 2.60; Si(l) 0.03 -3.47 2.03; Si(l) 2.55 -2.10 3.04"}}, "notes": ["The two faces' tops are bound in unlike ways, so their difference includes a change of path."], "doubts": ["Some of these results are doubtful; see the notes after them."], "notes_on_the_results": {"doubts": ["NiCp(NO)* moves distant atoms of the slab or the layer by up to 0.76 Å, so its energy may include a change of the face itself.", "NO* moves distant atoms of the slab or the layer by up to 0.47 Å, so its energy may include a change of the face itself.", "NO* on the clean face moves an atom of the slab by 0.84 Å, so it doesn't simply lie on the face as that was cut.", "The top moves an atom of the slab or the layer by 1.38 Å, so it doesn't simply lie on the face as that was cut."]}, "run_times": ["a search for a fragment's layers with the learned potential PET-MAD (129 atoms): 3,088 s on 16 vCPUs (AMD EPYC).", "anneals by molecular dynamics, and relaxations with a learned potential, and not DFT (126 atoms): 99 s on one shared H100.", "relaxations with a learned potential, and not DFT (126 atoms): 1 s on one shared H100.", "rev-vdW-DF2 relaxation of a slab in our DFT code, 2 runs (126 atoms): 89 to 349 s each on 16 vCPUs (AMD EPYC, Intel Xeon).", "rev-vdW-DF2 single point on a slab in our DFT code, with a search for lower electronic states, 4 runs (126 to 139 atoms): 61 to 642 s each on 16 vCPUs (AMD EPYC, Intel Xeon).", "a search for a fragment's poses with the learned potential PET-MAD (139 atoms): 2,566 s on 16 vCPUs (AMD EPYC).", "a search for a step's saddles with the learned potential PET-MAD (139 atoms): 2,048 s on 16 vCPUs (AMD EPYC).", "rev-vdW-DF2 search for a saddle and its ends in our DFT code, with the learned potential PET-MAD choosing the steps (139 atoms): 3,926 s on 16 vCPUs (AMD EPYC).", "r²SCAN+rVV10 single point on a slab in our DFT code, with a search for lower electronic states, 2 runs (126 to 139 atoms): 242 to 257 s each on 16 vCPUs (AMD EPYC).", "optB88-vdW single point on a slab in our DFT code, with a search for lower electronic states, 2 runs (126 to 139 atoms): 165 to 178 s each on 16 vCPUs (Intel Xeon).", "RPBE single point on a slab in our DFT code, with a search for lower electronic states, 2 runs (126 to 139 atoms): 45 to 161 s each on 16 vCPUs (AMD EPYC, Intel Xeon).", "rev-vdW-DF2 force constants of an adsorbate by finite differences in our DFT code, 3 runs (139 atoms): 780 to 1,055 s each on 16 vCPUs (AMD EPYC, Intel Xeon)."]}